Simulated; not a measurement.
{"material": "amorphous Zr₀.₈Hf₀.₂O₂ on SiGe", "family": "amorphous insulators on silicon, germanium and other cubic channels", "design": {"channel": "SiGe", "host": "Zr", "guest": "Hf", "share": 0.2, "nitrogen": 0}, "what": "one periodic stack of amorphous Zr₀.₈Hf₀.₂O₂ and SiGe(001), with two interfaces", "formula": "Hf8Zr32Ge44O96Si44", "method": "A stack is periodic, with two abrupt interfaces on SiGe(001), and has no native oxide, interlayer, hydrogen or fixed charge. The insulator has just enough extra anions to take the electrons of the faces' cut bonds. The channel is an unstrained, ordered cell of eight atoms, and not a random alloy. The insulator was melted and quenched between the faces by the learned potential PET-MAD, with every mass set to 25 u, under restraints that keep the channel whole, its back bonds free of anions, the anions apart and the film unpolarised. Then r²SCAN relaxed it for up to about eight steps at one k-point, with the channel's inner planes held, and lined up the two sides by the potentials at their atoms. The insulator's edges are medians over 6 cells of the glass alone, which PET-MAD quenched and r²SCAN relaxed. They are from PBE0 with 1/ε∞ of exact exchange, in one snapshot of PET-MAD's zero-point and 300 K vibrations. The channel's edges are HSE06's at r²SCAN's lattice, with the valence edge raised as spin–orbit coupling raises r²SCAN's. The code is our DFT code, but for the channel's lattice and spin–orbit shift and the glass's ε∞, which are VASP's.", "check_against_measurements": {"summary": "This method failed its check, against internal photoemission from one group on 12 channels and photoemission from seven groups on silicon. Between channels, a change in the insulator's conduction edge over the channel's valence edge was 0.68 eV off (root mean square), where 0.5 was allowed and predicting no change gives 0.70. A change of insulator was 0.69 eV off for electrons, against 0.64, and 0.87 for holes, against 0.92. Without silica, both were about twice as far off as predicting no change. Against internal photoemission, the conduction edges of insulators other than silica lay 0.5 eV too low on silicon, on average, and 0.5 eV too high on germanium. Barriers for holes were 0.7 eV too high on average, and Al₂O₃'s and HfO₂'s on silicon 0.9 to 2.3 eV too high. Nine of the alloy channels weren't compared, SiGe among them. The channel's gap, which the barrier for electrons subtracts, is unchecked, as are the density, the permittivity and the bonds.", "properties": {}}, "caveats": ["The potential feels no long-range field, and it sets where the ions near the interface end up, and so the interface's dipole. Melting eight pairs again in r²SCAN moved their mean barriers by up to 0.7 eV, and the standard errors leave that out.", "A stack has a gap if r²SCAN gives it over 0.3 eV at its one k-point. The others are averaged in, and the mean is unsound if they are the majority.", "By our own rule, a cell is partly crystallised if its cations' strongest Bragg peak is over half a perfect crystal's. Glassy ones have 0.15 to 0.4 of it, and some lie between.", "The hybrid's gaps of these glasses can miss those of real films by about 2 eV either way. Silica's is 9.9 eV against a measured 8.9 (Afanas'ev and Stesmans, 2000)."], "this_stack": {"electron_barrier_ev": 1.041, "hole_barrier_ev": 3.604, "r2scan_gap_at_one_k_point_ev": 0.913}, "mean_of_all_stacks": {"electron_barrier_ev": 1.478, "hole_barrier_ev": 3.165, "percent_with_a_gap": 90.0}, "partly_crystallised": false, "strongest_bragg_peak_of_the_cations": 0.362, "mean_atom_of_the_channel_faces": {"bonds_to_insulator_anions": 2.062, "bonds_to_insulator_cations": 0.0, "bonds_along_the_face": 0.0, "share_with_under_four_bonds": 0.0}, "largest_force_left_ev_angstrom": 0.139, "quench_ps": 13.8, "structure_from_learned_potential": {"lattice_angstrom": [[11.106, 0.0, 0.0], [0.0, 11.106, 0.0], [0.0, 0.0, 31.255]], "sites_fractional": [["Si", 0.9844, 0.976, 0.4523], ["Ge", 0.2765, 0.2624, 0.4413], ["Si", 0.0274, 0.5266, 0.4411], ["Ge", 0.2559, 0.7238, 0.4436], ["Si", 0.6317, 0.0087, 0.4713], ["Ge", 0.7143, 0.2519, 0.4443], ["Si", 0.4769, 0.4736, 0.4402], ["Ge", 0.7839, 0.7663, 0.4357], ["Si", 0.1256, 0.3746, 0.4], ["Ge", 0.4001, 0.1014, 0.4055], ["Si", 0.1294, 0.8795, 0.4053], ["Ge", 0.3812, 0.6152, 0.3947], ["Si", 0.6108, 0.3737, 0.3944], ["Ge", 0.8799, 0.1277, 0.4071], ["Si", 0.6295, 0.8927, 0.4048], ["Ge", 0.8923, 0.6229, 0.3937], ["Si", 0.0007, 0.2485, 0.3578], ["Ge", 0.2508, 0.0051, 0.3581], ["Si", 0.0134, 0.7587, 0.3551], ["Ge", 0.244, 0.4976, 0.3532], ["Si", 0.4941, 0.2402, 0.3547], ["Ge", 0.7526, 0.0086, 0.357], ["Si", 0.5076, 0.7567, 0.358], ["Ge", 0.7468, 0.4998, 0.3548], ["Si", 0.1223, 0.125, 0.3109], ["Ge", 0.3778, 0.375, 0.3109], ["Si", 0.1223, 0.625, 0.3109], ["Ge", 0.3778, 0.875, 0.3109], ["Si", 0.6223, 0.125, 0.3109], ["Ge", 0.8778, 0.375, 0.3109], ["Si", 0.6223, 0.625, 0.3109], ["Ge", 0.8778, 0.875, 0.3109], ["Si", 0.0027, 0.0, 0.2665], ["Ge", 0.2472, 0.25, 0.2665], ["Si", 0.0027, 0.5, 0.2665], ["Ge", 0.2472, 0.75, 0.2665], ["Si", 0.5027, 0.0, 0.2665], ["Ge", 0.7472, 0.25, 0.2665], ["Si", 0.5027, 0.5, 0.2665], ["Ge", 0.7472, 0.75, 0.2665], ["Si", 0.1223, 0.375, 0.2221], ["Ge", 0.3778, 0.125, 0.2221], ["Si", 0.1223, 0.875, 0.2221], ["Ge", 0.3778, 0.625, 0.2221], ["Si", 0.6223, 0.375, 0.2221], ["Ge", 0.8778, 0.125, 0.2221], ["Si", 0.6223, 0.875, 0.2221], ["Ge", 0.8778, 0.625, 0.2221], ["Si", 0.0027, 0.25, 0.1777], ["Ge", 0.2472, 0.0, 0.1777], ["Si", 0.0027, 0.75, 0.1777], ["Ge", 0.2472, 0.5, 0.1777], ["Si", 0.5027, 0.25, 0.1777], ["Ge", 0.7472, 0.0, 0.1777], ["Si", 0.5027, 0.75, 0.1777], ["Ge", 0.7472, 0.5, 0.1777], ["Si", 0.1223, 0.125, 0.1333], ["Ge", 0.3778, 0.375, 0.1333], ["Si", 0.1223, 0.625, 0.1333], ["Ge", 0.3778, 0.875, 0.1333], ["Si", 0.6223, 0.125, 0.1333], ["Ge", 0.8778, 0.375, 0.1333], ["Si", 0.6223, 0.625, 0.1333], ["Ge", 0.8778, 0.875, 0.1333], ["Si", 0.0098, 0.9961, 0.0866], ["Ge", 0.249, 0.2464, 0.0869], ["Si", 0.0072, 0.4957, 0.0878], ["Ge", 0.2519, 0.7453, 0.0888], ["Si", 0.504, 0.0012, 0.0918], ["Ge", 0.7531, 0.2459, 0.0886], ["Si", 0.506, 0.4978, 0.0881], ["Ge", 0.7527, 0.7458, 0.0879], ["Si", 0.1262, 0.3701, 0.0412], ["Ge", 0.39, 0.1233, 0.0454], ["Si", 0.1378, 0.8716, 0.0419], ["Ge", 0.3805, 0.6195, 0.0439], ["Si", 0.6282, 0.3727, 0.0448], ["Ge", 0.8894, 0.1262, 0.0431], ["Si", 0.6259, 0.882, 0.0494], ["Ge", 0.8871, 0.6233, 0.0429], ["Si", 0.9869, 0.2671, 0.9961], ["Ge", 0.2995, 0.9734, 0.9975], ["Si", 0.0389, 0.7225, 0.0016], ["Ge", 0.2424, 0.5072, 0.9951], ["Si", 0.5274, 0.2308, 0.002], ["Ge", 0.7328, 0.0219, 0.0025], ["Si", 0.4992, 0.7646, 0.0082], ["Ge", 0.7717, 0.478, 0.9981], ["O", 0.9293, 0.2136, 0.6521], ["O", 0.9007, 0.8565, 0.4596], ["O", 0.6493, 0.011, 0.6989], ["O", 0.0301, 0.2115, 0.9514], ["O", 0.3029, 0.2877, 0.5748], ["O", 0.5003, 0.7837, 0.5658], ["Hf", 0.2192, 0.1719, 0.8304], ["O", 0.5558, 0.3337, 0.728], ["O", 0.7336, 0.5036, 0.9428], ["O", 0.9018, 0.3007, 0.7757], ["O", 0.3043, 0.0214, 0.944], ["Zr", 0.3995, 0.3629, 0.9085], ["O", 0.5935, 0.1473, 0.4604], ["O", 0.5031, 0.9695, 0.7542], ["O", 0.3584, 0.782, 0.7253], ["O", 0.9288, 0.4527, 0.6548], ["O", 0.4267, 0.7172, 0.7982], ["O", 0.2396, 0.3154, 0.7928], ["O", 0.5088, 0.5023, 0.6129], ["Zr", 0.8972, 0.356, 0.6014], ["O", 0.0702, 0.3831, 0.5646], ["Zr", 0.7451, 0.5174, 0.5103], ["O", 0.7761, 0.7463, 0.8994], ["O", 0.0865, 0.7364, 0.7324], ["O", 0.0057, 0.6844, 0.5579], ["O", 0.7552, 0.6693, 0.6257], ["O", 0.4128, 0.8514, 0.9776], ["O", 0.5861, 0.8706, 0.6323], ["O", 0.4582, 0.2942, 0.9635], ["O", 0.7661, 0.2602, 0.7096], ["Hf", 0.1244, 0.9006, 0.8576], ["O", 0.3471, 0.245, 0.7248], ["Zr", 0.515, 0.1419, 0.7247], ["O", 0.6011, 0.7777, 0.7266], ["Zr", 0.7226, 0.899, 0.7538], ["Hf", 0.8933, 0.8777, 0.9188], ["O", 0.4089, 0.4472, 0.8371], ["Zr", 0.583, 0.3758, 0.6573], ["O", 0.4965, 0.2026, 0.7928], ["O", 0.8449, 0.4836, 0.5615], ["Zr", 0.5361, 0.7227, 0.5064], ["Zr", 0.3882, 0.9189, 0.8005], ["O", 0.066, 0.2837, 0.8472], ["O", 0.0974, 0.4123, 0.7301], ["Zr", 0.3831, 0.9025, 0.9044], ["O", 0.281, 0.0597, 0.7762], ["Zr", 0.948, 0.3202, 0.7083], ["O", 0.4637, 0.0692, 0.5868], ["Zr", 0.3558, 0.1584, 0.6236], ["O", 0.1221, 0.9757, 0.6821], ["Zr", 0.84, 0.6834, 0.8385], ["O", 0.1363, 0.6104, 0.466], ["Zr", 0.0834, 0.5463, 0.5333], ["O", 0.6957, 0.3314, 0.8199], ["O", 0.7178, 0.078, 0.7808], ["O", 0.6453, 0.5313, 0.6905], ["Zr", 0.9096, 0.1139, 0.7894], ["O", 0.9718, 0.7998, 0.8593], ["O", 0.9039, 0.955, 0.7549], ["O", 0.3773, 0.3811, 0.4597], ["O", 0.9645, 0.7283, 0.6547], ["O", 0.1778, 0.5574, 0.8008], ["O", 0.2857, 0.4623, 0.9435], ["Zr", 0.5, 0.6304, 0.7266], ["O", 0.9748, 0.7873, 0.9617], ["Hf", 0.6969, 0.3895, 0.8827], ["O", 0.7309, 0.0761, 0.5929], ["Zr", 0.0619, 0.4245, 0.7997], ["Zr", 0.8313, 0.6082, 0.6829], ["O", 0.8256, 0.76, 0.719], ["O", 0.5785, 0.2528, 0.8851], ["O", 0.8454, 0.3132, 0.8996], ["Zr", 0.2288, 0.6932, 0.7644], ["O", 0.7255, 0.3193, 0.6225], ["O", 0.0189, 0.9996, 0.9031], ["Zr", 0.7177, 0.3869, 0.7593], ["O", 0.5152, 0.9828, 0.8474], ["O", 0.626, 0.6038, 0.5497], ["O", 0.3513, 0.5061, 0.7322], ["O", 0.6918, 0.5709, 0.855], ["Zr", 0.7484, 0.1247, 0.6566], ["O", 0.9329, 0.5379, 0.8209], ["Zr", 0.248, 0.3891, 0.6916], ["O", 0.8272, 0.114, 0.8508], ["Zr", 0.9808, 0.8551, 0.7038], ["O", 0.7705, 0.8647, 0.5622], ["O", 0.5603, 0.9244, 0.5062], ["O", 0.7241, 0.6967, 0.4832], ["O", 0.9651, 0.1758, 0.5727], ["O", 0.1981, 0.2286, 0.49], ["O", 0.5688, 0.52, 0.7774], ["Hf", 0.5793, 0.6765, 0.611], ["O", 0.2124, 0.8333, 0.8041], ["Hf", 0.4883, 0.8769, 0.6885], ["O", 0.776, 0.9713, 0.9513], ["O", 0.3966, 0.3334, 0.648], ["Hf", 0.594, 0.9526, 0.5753], ["O", 0.5329, 0.4989, 0.902], ["O", 0.2397, 0.8115, 0.8963], ["O", 0.7384, 0.7895, 0.8038], ["Zr", 0.8709, 0.0236, 0.546], ["O", 0.9487, 0.4998, 0.4846], ["O", 0.8834, 0.3667, 0.9899], ["Zr", 0.0371, 0.0695, 0.6334], ["O", 0.4718, 0.6942, 0.6641], ["O", 0.3054, 0.2394, 0.8789], ["O", 0.3673, 0.7435, 0.4837], ["Hf", 0.6347, 0.6501, 0.9207], ["Zr", 0.4131, 0.3672, 0.7783], ["O", 0.1794, 0.2214, 0.6663], ["O", 0.1327, 0.6229, 0.9843], ["O", 0.5481, 0.5448, 0.4776], ["Zr", 0.8984, 0.7724, 0.5961], ["Zr", 0.5066, 0.5974, 0.8377], ["O", 0.8842, 0.9893, 0.6638], ["O", 0.7591, 0.0346, 0.496], ["O", 0.5971, 0.6935, 0.9795], ["O", 0.3823, 0.0407, 0.6825], ["O", 0.2553, 0.552, 0.5492], ["Zr", 0.2077, 0.1054, 0.7192], ["O", 0.6242, 0.1316, 0.9855], ["O", 0.2256, 0.4977, 0.6427], ["O", 0.5003, 0.7385, 0.8881], ["O", 0.9852, 0.9363, 0.5899], ["O", 0.8513, 0.4865, 0.7325], ["Zr", 0.3341, 0.4586, 0.5956], ["Zr", 0.1456, 0.2186, 0.5489], ["O", 0.1947, 0.0917, 0.5949], ["O", 0.0111, 0.0307, 0.4999], ["O", 0.0424, 0.1617, 0.7375], ["O", 0.5646, 0.1885, 0.6615], ["Zr", 0.9648, 0.1871, 0.8903], ["Zr", 0.6226, 0.1358, 0.836], ["O", 0.0634, 0.0607, 0.8249], ["O", 0.2901, 0.0013, 0.855], ["O", 0.7313, 0.3494, 0.4894]]}, "structure_after_r2scan": {"lattice_angstrom": [[11.106, 0.0, 0.0], [0.0, 11.106, 0.0], [0.0, 0.0, 31.255]], "sites_fractional": [["Si", 0.9831, 0.9794, 0.4532], ["Ge", 0.2755, 0.2606, 0.4393], ["Si", 0.0242, 0.5237, 0.4397], ["Ge", 0.2497, 0.7203, 0.4425], ["Si", 0.625, 0.0065, 0.4699], ["Ge", 0.7109, 0.2476, 0.4423], ["Si", 0.4744, 0.47, 0.4378], ["Ge", 0.788, 0.7664, 0.4369], ["Si", 0.1245, 0.3716, 0.3998], ["Ge", 0.398, 0.098, 0.405], ["Si", 0.129, 0.8811, 0.4065], ["Ge", 0.3776, 0.6152, 0.394], ["Si", 0.6092, 0.37, 0.393], ["Ge", 0.8788, 0.1268, 0.4073], ["Si", 0.6346, 0.8883, 0.4051], ["Ge", 0.8917, 0.624, 0.3933], ["Si", 0.9995, 0.2478, 0.3571], ["Ge", 0.2492, 0.0051, 0.3571], ["Si", 0.0137, 0.7599, 0.3551], ["Ge", 0.2419, 0.4954, 0.3525], ["Si", 0.4908, 0.2375, 0.3539], ["Ge", 0.7528, 0.0073, 0.3568], ["Si", 0.5067, 0.7558, 0.3577], ["Ge", 0.7457, 0.4984, 0.3546], ["Si", 0.1223, 0.125, 0.3109], ["Ge", 0.3778, 0.375, 0.3109], ["Si", 0.1223, 0.625, 0.3109], ["Ge", 0.3778, 0.875, 0.3109], ["Si", 0.6223, 0.125, 0.3109], ["Ge", 0.8778, 0.375, 0.3109], ["Si", 0.6223, 0.625, 0.3109], ["Ge", 0.8778, 0.875, 0.3109], ["Si", 0.0027, 0.0, 0.2665], ["Ge", 0.2472, 0.25, 0.2665], ["Si", 0.0027, 0.5, 0.2665], ["Ge", 0.2472, 0.75, 0.2665], ["Si", 0.5027, 0.0, 0.2665], ["Ge", 0.7472, 0.25, 0.2665], ["Si", 0.5027, 0.5, 0.2665], ["Ge", 0.7472, 0.75, 0.2665], ["Si", 0.1223, 0.375, 0.2221], ["Ge", 0.3778, 0.125, 0.2221], ["Si", 0.1223, 0.875, 0.2221], ["Ge", 0.3778, 0.625, 0.2221], ["Si", 0.6223, 0.375, 0.2221], ["Ge", 0.8778, 0.125, 0.2221], ["Si", 0.6223, 0.875, 0.2221], ["Ge", 0.8778, 0.625, 0.2221], ["Si", 0.0027, 0.25, 0.1777], ["Ge", 0.2472, 0.0, 0.1777], ["Si", 0.0027, 0.75, 0.1777], ["Ge", 0.2472, 0.5, 0.1777], ["Si", 0.5027, 0.25, 0.1777], ["Ge", 0.7472, 0.0, 0.1777], ["Si", 0.5027, 0.75, 0.1777], ["Ge", 0.7472, 0.5, 0.1777], ["Si", 0.1223, 0.125, 0.1333], ["Ge", 0.3778, 0.375, 0.1333], ["Si", 0.1223, 0.625, 0.1333], ["Ge", 0.3778, 0.875, 0.1333], ["Si", 0.6223, 0.125, 0.1333], ["Ge", 0.8778, 0.375, 0.1333], ["Si", 0.6223, 0.625, 0.1333], ["Ge", 0.8778, 0.875, 0.1333], ["Si", 0.0064, 0.9982, 0.0868], ["Ge", 0.2463, 0.2479, 0.0872], ["Si", 0.003, 0.4971, 0.0874], ["Ge", 0.2503, 0.7461, 0.0889], ["Si", 0.5011, 0.0032, 0.0919], ["Ge", 0.751, 0.2473, 0.0886], ["Si", 0.5036, 0.4988, 0.0882], ["Ge", 0.75, 0.7478, 0.0882], ["Si", 0.1209, 0.3689, 0.0409], ["Ge", 0.3842, 0.1233, 0.0451], ["Si", 0.1315, 0.8708, 0.0423], ["Ge", 0.3765, 0.6186, 0.0434], ["Si", 0.6232, 0.3721, 0.0445], ["Ge", 0.8837, 0.1254, 0.0423], ["Si", 0.6212, 0.8824, 0.0493], ["Ge", 0.8793, 0.624, 0.0419], ["Si", 0.9798, 0.2678, 0.9959], ["Ge", 0.2909, 0.9717, 0.9989], ["Si", 0.0325, 0.723, 0.0018], ["Ge", 0.2337, 0.508, 0.996], ["Si", 0.522, 0.2307, 0.002], ["Ge", 0.7252, 0.0217, 0.0026], ["Si", 0.4934, 0.7657, 0.0085], ["Ge", 0.7651, 0.4757, 0.998], ["O", 0.9139, 0.2044, 0.6515], ["O", 0.8991, 0.8608, 0.4634], ["O", 0.6317, 0.9985, 0.6983], ["O", 0.0186, 0.2093, 0.9508], ["O", 0.2823, 0.2735, 0.573], ["O", 0.4889, 0.7768, 0.5637], ["Hf", 0.2033, 0.1666, 0.8306], ["O", 0.5413, 0.3237, 0.7281], ["O", 0.7175, 0.4975, 0.9427], ["O", 0.8877, 0.2943, 0.775], ["O", 0.2892, 0.0166, 0.9448], ["Zr", 0.385, 0.3583, 0.9091], ["O", 0.5886, 0.1462, 0.4595], ["O", 0.4841, 0.9584, 0.7539], ["O", 0.3431, 0.7626, 0.723], ["O", 0.9116, 0.4432, 0.6536], ["O", 0.4053, 0.7181, 0.8008], ["O", 0.2245, 0.3076, 0.7922], ["O", 0.4927, 0.4914, 0.611], ["Zr", 0.8817, 0.3461, 0.5996], ["O", 0.0528, 0.3703, 0.5612], ["Zr", 0.7363, 0.512, 0.5076], ["O", 0.7628, 0.7391, 0.8994], ["O", 0.0692, 0.7348, 0.7336], ["O", 0.9911, 0.6719, 0.5588], ["O", 0.7392, 0.662, 0.6248], ["O", 0.4047, 0.8498, 0.9776], ["O", 0.5701, 0.861, 0.631], ["O", 0.4503, 0.2905, 0.9631], ["O", 0.7527, 0.2472, 0.7102], ["Hf", 0.1079, 0.896, 0.8575], ["O", 0.331, 0.2345, 0.7243], ["Zr", 0.4971, 0.1312, 0.7245], ["O", 0.5824, 0.7671, 0.726], ["Zr", 0.7031, 0.8895, 0.7533], ["Hf", 0.8798, 0.8706, 0.9189], ["O", 0.3917, 0.4442, 0.8358], ["Zr", 0.5666, 0.3647, 0.6559], ["O", 0.479, 0.194, 0.7931], ["O", 0.8278, 0.473, 0.5608], ["Zr", 0.5302, 0.7178, 0.5042], ["Zr", 0.3738, 0.9145, 0.8024], ["O", 0.0491, 0.2785, 0.8472], ["O", 0.0821, 0.4006, 0.7286], ["Zr", 0.3658, 0.8955, 0.906], ["O", 0.2656, 0.0534, 0.7762], ["Zr", 0.9309, 0.3124, 0.707], ["O", 0.4472, 0.0599, 0.5864], ["Zr", 0.3324, 0.1465, 0.6211], ["O", 0.1049, 0.9658, 0.6815], ["Zr", 0.8249, 0.6771, 0.8385], ["O", 0.131, 0.607, 0.4654], ["Zr", 0.0712, 0.5372, 0.5324], ["O", 0.6802, 0.3252, 0.8195], ["O", 0.6989, 0.0698, 0.7802], ["O", 0.6283, 0.5204, 0.6887], ["Zr", 0.8922, 0.1063, 0.7885], ["O", 0.9568, 0.7939, 0.8586], ["O", 0.8849, 0.947, 0.7545], ["O", 0.3744, 0.38, 0.4585], ["O", 0.9481, 0.7198, 0.6547], ["O", 0.1611, 0.5496, 0.7981], ["O", 0.2749, 0.4598, 0.9441], ["Zr", 0.4846, 0.6172, 0.7229], ["O", 0.9664, 0.7854, 0.9615], ["Hf", 0.6811, 0.3851, 0.8825], ["O", 0.7157, 0.0665, 0.5928], ["Zr", 0.0452, 0.4166, 0.7991], ["Zr", 0.8161, 0.5993, 0.6815], ["O", 0.8065, 0.7512, 0.718], ["O", 0.563, 0.2488, 0.8845], ["O", 0.8266, 0.3047, 0.8999], ["Zr", 0.2133, 0.6906, 0.7645], ["O", 0.71, 0.3082, 0.6223], ["O", 0.0027, 0.9949, 0.9023], ["Zr", 0.702, 0.3781, 0.7589], ["O", 0.5005, 0.9782, 0.8477], ["O", 0.6148, 0.5972, 0.5479], ["O", 0.3391, 0.4907, 0.7301], ["O", 0.676, 0.5657, 0.8544], ["Zr", 0.7323, 0.1154, 0.6564], ["O", 0.9164, 0.5303, 0.8204], ["Zr", 0.2333, 0.3771, 0.6908], ["O", 0.81, 0.1083, 0.8498], ["Zr", 0.9615, 0.8482, 0.7035], ["O", 0.7568, 0.8577, 0.5614], ["O", 0.5532, 0.9221, 0.5051], ["O", 0.7213, 0.6935, 0.4828], ["O", 0.9456, 0.1673, 0.5725], ["O", 0.1919, 0.229, 0.488], ["O", 0.5525, 0.5152, 0.7766], ["Hf", 0.5647, 0.6667, 0.6082], ["O", 0.1951, 0.8311, 0.8038], ["Hf", 0.4715, 0.8657, 0.687], ["O", 0.7674, 0.9697, 0.951], ["O", 0.3808, 0.319, 0.646], ["Hf", 0.5788, 0.9451, 0.5743], ["O", 0.5173, 0.494, 0.9008], ["O", 0.2211, 0.8069, 0.897], ["O", 0.7211, 0.7821, 0.8038], ["Zr", 0.8575, 0.0163, 0.5455], ["O", 0.9424, 0.4962, 0.4829], ["O", 0.8801, 0.37, 0.9876], ["Zr", 0.022, 0.0609, 0.6328], ["O", 0.457, 0.6841, 0.6615], ["O", 0.2883, 0.237, 0.8787], ["O", 0.3617, 0.7371, 0.483], ["Hf", 0.6198, 0.6445, 0.9207], ["Zr", 0.3984, 0.3586, 0.7781], ["O", 0.165, 0.2067, 0.6653], ["O", 0.1267, 0.6249, 0.9838], ["O", 0.5483, 0.5405, 0.4752], ["Zr", 0.8839, 0.7639, 0.5956], ["Zr", 0.49, 0.5937, 0.837], ["O", 0.868, 0.9797, 0.6627], ["O", 0.7514, 0.0332, 0.4953], ["O", 0.5895, 0.6955, 0.9787], ["O", 0.3648, 0.0289, 0.6818], ["O", 0.2425, 0.5415, 0.5486], ["Zr", 0.1909, 0.0943, 0.7192], ["O", 0.6206, 0.1342, 0.9846], ["O", 0.2083, 0.4801, 0.641], ["O", 0.4847, 0.7324, 0.8886], ["O", 0.9717, 0.9268, 0.5892], ["O", 0.834, 0.4779, 0.7311], ["Zr", 0.3185, 0.4433, 0.5937], ["Zr", 0.1252, 0.2034, 0.5438], ["O", 0.1742, 0.0808, 0.5927], ["O", 0.0075, 0.0396, 0.5011], ["O", 0.0249, 0.1513, 0.7362], ["O", 0.5521, 0.179, 0.6626], ["Zr", 0.9485, 0.1823, 0.8909], ["Zr", 0.6086, 0.1299, 0.8363], ["O", 0.0468, 0.0556, 0.824], ["O", 0.2734, 0.997, 0.856], ["O", 0.7306, 0.344, 0.4876]]}, "definitions": "The barrier for holes is the channel's valence edge less the insulator's, and that for electrons is the insulator's conduction edge less the channel's. By our own rule, the glass's valence edge passes over one filled level for every 20 anions, which in oxides usually puts it 0.2 to 0.7 eV under the highest, and with nitrogen can put it further. Its conduction edge passes over up to as many empty levels that are spread over fewer than ten atoms.", "run_times": ["r²SCAN and HSE06 on the channel's crystal in our DFT code (8 atoms): 40 s on 16 vCPUs (AMD EPYC).", "melt, quench and vibrations of the glass with PET-MAD, 6 runs (105 atoms): 776 to 2,480 s each on 4 vCPUs (AMD EPYC, Intel Xeon).", "r²SCAN relaxation of the glass in our DFT code, 6 runs (105 atoms): 126 to 591 s each on 16 vCPUs (AMD EPYC, Intel Xeon).", "levels of the glass in our DFT code, once with HSE06 and twice with dielectric-dependent PBE0, 6 runs (105 atoms): 230 to 538 s each on 16 vCPUs (AMD EPYC, Intel Xeon).", "melt and quench of the insulator on the channel with PET-MAD, 10 runs (224 atoms): 1,192 to 1,478 s each on 16 vCPUs (AMD EPYC).", "r²SCAN relaxation of the stack in our DFT code, 10 runs (224 atoms): 234 to 833 s each on 16 vCPUs (AMD EPYC, Intel Xeon)."]}